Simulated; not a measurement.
{"formula": "Rb3KPd2As2", "space_group": "Pm", "property": "band gap", "method": {"name": "HSE06, without phonons or spin–orbit coupling", "program": "dft", "known_error": "In our tests HSE06 closed several narrow gaps, of up to 0.3 eV, and an optical one of 0.75 eV. A zero can also be false where the real crystal has a lower symmetry."}, "notes": ["The remaining notes are on the crystal's structure and ground state.", "r²SCAN+rVV10 can give a metal moments that are too large, or that the real one lacks, and can choose the wrong order."], "caution": "The crystal's structure or ground state is in some doubt; see the notes after the results.", "values": {"band_gap_eV": 0.0, "sizes_of_the_largest_moments_within_atomic_spheres_μB": {"Pd": 0.17, "As": 0.16}}, "structure": {"cell": {"a": 6.325, "b": 5.851, "c": 6.561, "beta": 104.84}, "sites": [["Rb", "1a", 0, 0, 0], ["Rb", "1a", 0.3481, 0, 0.6637], ["Rb", "1b", 0.0626, 0.5, 0.3512], ["K", "1b", 0.7142, 0.5, 0.6814], ["Pd", "2c", 0.5359, 0.2515, 0.176], ["As", "1a", 0.7715, 0, 0.4312], ["As", "1b", 0.2933, 0.5, 0.9222]], "relaxed_in": "r²SCAN+rVV10", "starting_structure": "a calculated one from the Open Quantum Materials Database"}, "ground_state": {"method": "r²SCAN+rVV10", "program": "dft", "energy_above_hull_meV_per_atom": 2, "band_gap_eV": 0.0, "magnetic_order": "ferromagnetic", "kind_of_order_is_decided_in_this_method": false}, "notes_on_the_results": {"notes": ["Neither spin has a gap at the Fermi level in HSE06.", "The remaining notes are on the crystal's structure and ground state.", "The magnetic order is undecided, since a rougher run with opposed spins, which are slight within the atomic spheres, ended near or below parallel spins and wasn't followed up."]}, "run_times": {"this_property": ["HSE06 single point with band energies (8 atoms, 80 k-points, bands at 9 k-points, spin-polarised): 1.8 min on 16 vCPUs (Intel Xeon)."]}}